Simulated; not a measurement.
{"formula": "Ag3ReCl2F6", "space_group": "C2/m", "property": "altermagnetism and spin splitting", "method": {"name": "r²SCAN", "program": "dft", "known_error": "Its classing of a given order agreed with a second analysis for all 137 antiferromagnets in our tests, so it is as sure as the calculated order and structure."}, "notes": ["The values leave out spin–orbit coupling.", "The remaining notes are on the crystal's structure and ground state.", "The magnetic orders were compared without spin–orbit coupling, which is strong on Re, and can change which is lowest.", "r²SCAN can choose the wrong magnetic order, or give one to a crystal that really has none."], "caution": "The crystal's structure or ground state is in some doubt; see the notes after the results.", "structure": {"cell": {"a": 13.47, "b": 7, "c": 4.514, "beta": 91.01}, "sites": [["Ag", "2a", 0, 0, 0], ["Ag", "4f", 0.25, 0.25, 0.5], ["Re", "2d", 0, 0.5, 0.5], ["Cl", "4i", 0.1789, 0, 0.1715], ["F", "4i", 0.3821, 0, 0.726], ["F", "8j", 0.0626, 0.3069, 0.7313]], "relaxed_in": "r²SCAN", "starting_structure": "a calculated one from the Alexandria database"}, "values": {"is_altermagnet": false, "largest_spin_moment_within_a_sphere_μB": 0.95}, "ground_state": {"method": "r²SCAN", "program": "dft", "energy_above_hull_meV_per_atom": 5, "magnetic_order": "antiferromagnetic"}, "notes_on_the_results": {"notes": ["In the calculated order, spins are opposed in all of the Re–Re pairs at 4.51 Å. The real crystal's pattern can be another.", "It isn't an altermagnet, since a translation takes one spin's atoms to the other's, which makes the two spins' bands the same at every k-point. None of the orders that were searched is one.", "The remaining notes are on the crystal's structure and ground state.", "Without a U, the gap in r²SCAN of a compound with moments on an open d shell can be several times too narrow."]}}